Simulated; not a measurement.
{"formula": "FeGaSbO6", "space_group": "C2/c", "property": "dielectric response", "method": {"name": "r²SCAN+U (U = 2.5 eV on Fe) finite displacements for the vibrations and the Born charges, by forces and Berry phases, and HSE06 perturbation theory for the electronic permittivity, at 0 K, in its magnetic order and averaged over that order's domains", "program": "dft", "known_error": "In our tests of this method on magnetic insulators in which HSE06 gave a value, most of them with a U, the electronic permittivity was typically 5% from the measured one (12 crystals, whose mean errors reached 10%), and the static one typically 7% (15, many measured at room temperature, whose mean errors reached 21%)."}, "notes": ["Perturbation theory here doesn't take r²SCAN with spin, so the electronic permittivity is HSE06's, on the same structure.", "The indices and the reflectance, at normal incidence, hold well below the gap and above the vibrations, and the polarisability is by Clausius and Mossotti's relation. A single permittivity is a mean over directions, and the single index and the reflectance follow from the mean electronic permittivity. The principal indices are listed lowest first, and the birefringence is their spread.", "Tensors have x along a and y in the plane of a and b, and a Born tensor is that of the atom at its site's listed position, with a row for each direction of the field. An element's sites are numbered in the structure's order.", "The listed frequencies are harmonic, at Γ and transverse, with each degenerate set given once. Stability away from Γ wasn't calculated.", "The values leave out spin–orbit coupling.", "The remaining notes are on the crystal's structure and ground state.", "In our tests on oxides, the gap in r²SCAN with a U missed measured ones by 0.5 eV on average, and was about as often too wide as too narrow.", "r²SCAN+U can choose the wrong magnetic order, or give one to a crystal that really has none."], "caution": "Some of these results are doubtful; see the notes after them.", "values": {"static_permittivity": 29.1, "electronic_permittivity": 7.26, "ionic_permittivity": 21.8, "refractive_index": 2.7, "principal_refractive_indices": [2.066, 2.198, 3.562], "birefringence": 1.495, "reflectance_below_the_gap": 0.21, "electronic_polarisability_Å3_per_formula_unit": 15.6, "static_permittivity_tensor": [[34.5, 0, 14.3], [0, 15.1, 0], [14.3, 0, 37.6]], "electronic_permittivity_tensor": [[6.15, 0, 3.51], [0, 4.83, 0], [3.51, 0, 10.8]], "born_charges_e": [{"site": "Fe", "mean": 4.19, "tensor": [[5.18, 0.34, 0.1], [-0.18, 3.83, -0.28], [3.04, 0.05, 3.55]]}, {"site": "Ga", "mean": 3.5, "tensor": [[2.89, 0, 0.61], [0, 3.69, 0], [-1.3, 0, 3.94]]}, {"site": "Sb", "mean": 5.27, "tensor": [[3.74, 0, 1.06], [0, 5.65, 0], [-2.49, 0, 6.41]]}, {"site": "O1", "mean": -1.53, "tensor": [[-1.3, -0.2, 0.45], [0.07, -1.49, 0.02], [1.89, -0.65, -1.81]]}, {"site": "O2", "mean": -2.46, "tensor": [[-2.31, 0.09, -0.74], [-0.29, -2.44, -0.67], [-0.7, -0.31, -2.62]]}, {"site": "O3", "mean": -2.49, "tensor": [[-2.3, 0.36, -0.6], [-0.07, -2.65, -0.83], [-0.81, -0.17, -2.52]]}], "infrared_active_frequencies_cm-1": [76, 84, 141, 168, 210, 224, 233, 253, 272, 280, 287, 305, 328, 329, 348, 360, 412, 426, 449, 503, 533, 546, 582, 593, 624, 701, 703], "permittivity_that_each_adds": [0.03, 9.45, 0.02, 0.01, 0.02, 3.44, 0.99, 0.01, 0.09, 1.73, 1.42, 0.78, 0.02, 0.12, 0.01, 0.34, 0.0, 0.92, 0.67, 0.45, 0.64, 0.14, 0.19, 0.2, 0.07, 0.02, 0.05], "other_optical_frequencies_cm-1": [118, 121, 129, 177, 240, 269, 299, 321, 328, 336, 357, 384, 409, 428, 481, 484, 508, 522, 552, 586, 599, 657, 696, 732], "highest_polar_longitudinal_frequency_cm-1": 738}, "structure": {"cell": {"a": 5.164, "b": 8.762, "c": 8.552, "beta": 94.08}, "sites": [["Fe", "4a", 0, 0, 0], ["Ga", "4e", 0, 0.3281, 0.25], ["Sb", "4e", 0, 0.672, 0.25], ["O", "8f", 0.1356, 0.4998, 0.1171], ["O", "8f", 0.1625, 0.1663, 0.1312], ["O", "8f", 0.1655, 0.1657, 0.6324]], "relaxed_in": "r²SCAN+U (U = 2.5 eV on Fe)", "starting_structure": "a calculated one from the Alexandria database"}, "ground_state": {"method": "r²SCAN+U", "program": "dft", "energy_above_hull_meV_per_atom": 178, "magnetic_order": "ferrimagnetic"}, "notes_on_the_results": {"notes": ["Of the 21.8 that the ions add to the mean permittivity, 9.45 comes from the vibration at 84 cm⁻¹ (kinetic energy 80% Fe and 11% Sb) and 3.44 from that at 224 cm⁻¹ (49% O and 41% Fe). The polar vibrations' mean frequency, weighted by what each adds and taken over inverse squares, is 121 cm⁻¹.", "The lowest optical vibration's kinetic energy is 95% Fe, and the highest one's 100% O.", "Where the gap without exact exchange is narrow or closed, as it is here, HSE06's electronic permittivity can be far off.", "The structure's symmetry forbids piezoelectricity.", "A comparison in PBEsol, with a U of 3.5 eV on Fe, on the crystal relaxed again, gave no result. In PBEsol+U the crystal has no gap, so it screens a steady field completely. That relaxation, and any run in PBEsol with phonons or Berry phases, count in this record's times, but not in its values.", "The remaining notes are on the crystal's structure and ground state.", "The crystal's relaxation began in space group P-31c with 18 atoms in the primitive cell, and didn't keep that symmetry."]}, "run_times": {"this_property": ["r²SCAN+U finite-difference Γ-point phonons with their ground state (18 atoms, 196 k-points, spin-polarised): 34 min on 16 vCPUs (Intel Xeon).", "r²SCAN+U single point with Berry-phase polarisation, 55 runs (18 atoms, 320 k-points, spin-polarised): 45 s to 2.4 min each on 16 vCPUs, summing to 81 min.", "HSE06 single point (18 atoms, 60 k-points, spin-polarised): 1.8 min on 16 vCPUs (Intel Xeon).", "HSE06 DFPT permittivity and Born charges with their ground state (18 atoms, 60 k-points, further k-points of its own for the field's response, spin-polarised): 17 min on 32 vCPUs (Intel Xeon).", "PBEsol+U single point, 4 runs (spin-polarised): from 11 s (36 atoms, 24 k-points) to 78 s (36 atoms, 224 k-points) on 16 vCPUs, summing to 2.6 min.", "PBEsol+U search for the lowest filling of the orbitals (36 atoms, 8 k-points, spin-polarised, light settings): 26 s on 4 vCPUs (Intel Xeon).", "PBEsol+U relaxation (36 atoms, 108 k-points, spin-polarised, 8 steps): 94 s on 16 vCPUs (AMD EPYC).", "PBEsol+U single point with band energies, 4 runs (18 atoms, 500 k-points, spin-polarised): from 32 s (bands at 29 k-points) to 58 s (bands at 621 k-points) on 16 vCPUs (AMD EPYC), summing to 2.9 min.", "Together these used 42 vCPU-hours."]}}